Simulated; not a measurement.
{"formula": "MgAl2S4", "space_group": "Pnma", "property": "point defect", "of": {"defect": "N on S's site", "site": ["S", "4c", 0.4158, 0.25, 0.2868]}, "method": {"name": "HSE06 supercell at one k-point, with the atoms held where r²SCAN left them after a search in PBEsol, and corrected for its size", "program": "VASP 6.6.1, with our DFT code for the band gap and the permittivities, and pydefect 0.10.1 for the correction", "known_error": "Only two deep acceptors' levels were checked, which were 0.06 and 0.13 eV deeper than measured; it binds localised holes less deeply than our study in r²SCAN, by up to 2 eV in the widest gaps."}, "notes": ["Only the nearest neighbours are listed, so longer bonds may be left out.", "The remaining notes are on the crystal's structure and ground state.", "The gap in r²SCAN is typically 20 to 30% too narrow, by our tests."], "caution": "Some of these results are doubtful; see the notes after them.", "values": {"host_band_gap_eV": 4.06, "stable_charges": [0, -1], "further_charges_may_be_stable": true, "transition_levels": [{"charges": "0/-1", "above_valence_band_eV": 0.67, "below_conduction_band_eV": 3.39}]}, "structure": {"cell": {"a": 12.549, "b": 7.234, "c": 5.925}, "sites": [["Mg", "4c", 0.2347, 0.25, 0.4979], ["Al", "4a", 0, 0, 0], ["Al", "4c", 0.4149, 0.25, 0.91], ["S", "4c", 0.0739, 0.25, 0.7711], ["S", "4c", 0.4158, 0.25, 0.2868], ["S", "8d", 0.158, 0.5048, 0.2396]], "relaxed_in": "r²SCAN", "starting_structure": "a measured one from the Crystallography Open Database"}, "ground_state": {"method": "r²SCAN", "program": "our DFT code", "energy_above_hull_meV_per_atom": 0, "magnetic_order": "none"}, "notes_on_the_results": {"notes": ["Charges from +1 to −1 were calculated, in a supercell of 112 atoms whose images lie 13.9 Å apart. There, at one mean-value k-point, away from Γ, VASP relaxed eleven defect structures with PBEsol, and then, with r²SCAN, the best at each charge that the defect held. A relaxation stops, often at its first step in the second functional, once it is predicted to gain under 4 meV more in the first or 8 meV in the second, and that gain is counted. One that runs out of steps may have up to 50 meV left. The size correction (after Kumagai and Oba) uses a static permittivity of 9.3 to 10.1 by axis. Of three sites it is on the one that is lowest at a charge of −1, by 0.17 and 0.60 eV in PBEsol. Its other charges were started only there, and on another site its levels may differ.", "VASP then ran HSE06 on two of the defect's structures and on the perfect cell, with the atoms held. Those are the states that were stable in r²SCAN or might become so, and the hybrid hasn't tested any other charge. The valence-band top is the perfect cell's highest level, moved by r²SCAN's step from its k-point to the true top, and the gap of 4.1 eV is HSE06's by our DFT code.", "As the Fermi level rises through the gap, the defect's charge goes from 0 to −1. (0/−1) lies 0.67 eV above the valence-band top and 3.39 eV below the conduction-band bottom. No positive state was found to be stable in the gap (but no starting structure put a second hole into the first one's distortion).", "Counting from the valence-band top, the study from r²SCAN's energies, in the same gap, has (0/−1) at 0.95 eV. That study's energy at a charge of 0 isn't plain r²SCAN's, whose self-interaction tends to spread a carrier. The trapped hole's energy is taken from its orbital, as calculated in the same structure without that carrier.", "At a charge of −1, it has 3 Al at 1.85 to 1.95 Å and 1 Mg at 2.22 Å, where S had 3 Al at 2.23 to 2.45 Å and 1 Mg at 2.59 Å. At a charge of 0, with one unpaired electron and 77% of the atoms' spin on one N, it has 3 Al at 1.90 to 2.00 Å, where S had 3 Al at 2.23 to 2.45 Å and 1 Mg at 2.59 Å (of which 1 Mg is now 3.17 Å away), and lies 0.4 Å off the site.", "With self-interaction taken out, the study in r²SCAN traps a hole 0.95 eV from the valence-band top, at a charge of 0. Methods can differ by half an eV or more on such a carrier, even on one structure.", "HSE06 often makes so wide a gap too narrow, by a few tenths of an eV or, in the widest, by over 2 eV, so levels may lie further from one edge or both than is given, and one just inside the true gap may be missed.", "The remaining notes are on the crystal's structure and ground state.", "Only estimates put some other structures of this formula higher, so one may still be lower. They rest on stored DFT results in ABINIT's r²SCAN, shifted by a fit to the scale of our DFT code's r²SCAN. Only the shift depends on structures that a learned potential relaxed."]}, "run_times": {"this_property": ["Our DFT code, r²SCAN single point (28 atoms, 16 k-points): 13 s on 4 vCPUs (AMD EPYC).", "Our DFT code, HSE06 single point with band energies (28 atoms, 18 k-points, bands at 4 k-points): 3.2 min on 16 vCPUs (AMD EPYC).", "Our DFT code, r²SCAN single point with band energies (28 atoms, 40 k-points, bands at 4 k-points): 18 s on 4 vCPUs (AMD EPYC).", "Our DFT code, r²SCAN DFPT Γ-point phonons, permittivity and Born charges with their ground state (28 atoms, 16 k-points, further k-points of its own for the field's response): 67 s on 16 vCPUs (AMD EPYC).", "pydefect, finite-size charge corrections, 20 runs: 2 to 4 s each on 4 vCPUs, summing to 52 s.", "Its runs, timed or not, include those on the perfect crystal, and the semilocal search for the defect's structures."]}}